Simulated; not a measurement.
{"formula": "CrO2", "space_group": "P4_2/mnm", "property": "magnetic ground state among collinear orders", "method": {"name": "r²SCAN", "program": "dft", "known_error": "On oxides and halides that come out as metals without a U in our tests, it told rightly whether a magnet has a net moment or is an antiferromagnet in 25 of 44, and gave moments to 32 of 38 that have no magnetic order. Its competing phases and elements may have used one too. Put on one zero, their energies agreed within 0.13 meV per atom in nine of ten, but about one magnetic run in fifty ended in another state."}, "notes": ["The moments are spins alone, and a site's is that within a sphere whose radius is about 0.4 of its atom's shortest bond.", "The polarisation is averaged over about 0.1 eV.", "Without a U, r²SCAN can turn an insulating oxide or halide with moments into a metal.", "r²SCAN can give a metal moments that are too large, or that the real one lacks, and can choose the wrong order."], "caution": "Some of these results are doubtful; see the notes after them.", "structure": {"cell": {"a": 4.403, "c": 2.913}, "sites": [["Cr", "2a", 0, 0, 0], ["O", "4f", 0.3027, 0.3027, 0]], "relaxed_in": "r²SCAN", "starting_structure": "a measured one from the Crystallography Open Database"}, "values": {"magnetic_order": "ferromagnetic", "kind_of_order_is_decided_in_this_method": true, "net_moment_μB_per_formula_unit": 2.0, "magnetisation_T": 0.83, "site_moments_μB": {"Cr": 1.83, "O": -0.11}, "spin_polarisation_at_fermi_level_percent": 100, "whole_band_gap_of_the_insulating_spin_eV": 2.49, "list_of_orders": [{"order": "parallel spins", "energy_meV_per_magnetic_atom": 0}, {"order": "spins opposed in none of the Cr–Cr pairs at 2.91 Å, 1/4 at 3.44 Å and half at 4.40 Å", "energy_meV_per_magnetic_atom": 49}, {"order": "spins opposed in half of the Cr–Cr pairs at 2.91 Å, 1/4 at 3.44 Å and none at 4.40 Å", "energy_meV_per_magnetic_atom": 76}, {"order": "spins opposed in none of the Cr–Cr pairs at 2.91 Å, half at 3.44 Å and half at 4.40 Å", "energy_meV_per_magnetic_atom": 86}, {"order": "spins opposed in all of the Cr–Cr pairs at 2.91 Å, half at 3.44 Å and half at 4.40 Å", "energy_meV_per_magnetic_atom": 172}]}, "measured": ["The measured magnetic order is ferromagnetic (quoted by Lewis et al., arXiv:mtrl-th/9608006, 1996).", "The measured net moment is about 2 μB per formula unit, at 10 K, by magnetometry, on a powder (Wang et al., Nano-Micro Letters, 2014).", "A real order can be non-collinear, or repeat over a longer distance than any of the few arrangements that are calculated.", "A measured moment includes the orbital part, which a calculation without spin–orbit coupling leaves out.", "Measured: saturation magnetisation 0.647 T (rutile, 293 K).", "Measured: saturation magnetisation 0.647 T (298 K).", "Measured: saturation moment per atom 0.677 μB (extrapolated to 0 K).", "Measured: saturation moment per atom 0.69 μB (0 K).", "Measured: saturation moment per atom 0.67 μB (rutile, magnetization)."], "ground_state": {"method": "r²SCAN", "program": "dft", "energy_above_hull_meV_per_atom": 0}, "notes_on_the_results": {"notes": ["By their coarse meshes of k-points, the list's energies can be several meV off.", "This is the lowest state found from 16 collinear starts. The list's distances and energies, per Cr, are from rougher runs with fewer k-points, on the structure relaxed from parallel spins. With the two compared states relaxed and with the full k-points, the best other state lies 49 meV per Cr higher. The best other state turns over less often than the simplest orders do, as with two layers up and two down, or unevenly, as with one spin in four. Against parallel spins, the lowest of the simplest lies at +149 meV per Cr with the full k-points. The list leaves out further states, from +154 up.", "It is a half-metal, with its gap in the minority spin."]}}